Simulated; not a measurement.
{"formula": "Ni2Zn", "space_group": "P2/m", "property": "orbital make-up of the electronic states", "method": {"name": "r²SCAN, with Löwdin's projections of the states", "program": "our DFT code", "known_error": "In our tests on 61 crystals, our DFT code and VASP agreed within 0.05 eV on a centre and 1 point on a share nine times in ten, but another choice of orbitals often changes a share by 10 to 60% of itself, and typically moves a centre by 0.1 eV, or by 0.3 for an early metal's d and 0.7 for a metal's p."}, "notes": ["Our DFT code projects the states on free atoms' orbitals, made orthogonal by Löwdin's method, and our own script averages over energy, so counts and shares are approximate.", "A shell's centre is the mean energy of the middle 80% of its filled states, over all its element's atoms, and its marks are the means around their 10% and 90% points. Its count includes its share of the bonds, so a formally empty shell has one too.", "In our tests against measurement (in arXiv:1505.05245 and arXiv:2007.11150), r²SCAN put the d states of Zn and Cd 1.6 to 3.2 eV too high.", "Energies are from the Fermi level, and states are counted down to −12 eV, or −17 for Zn 3d. A shell may have gaps between its marks, so its centre is a mean and needn't be a level. Weight in a distant band can pull a mark far out, and the centre too.", "Densities of states are of both spins, and are converged to about 5%, except beside narrow peaks and in dips. Those at the Fermi level are averaged over about 0.1 eV, so beside a steep edge they take in its tail.", "The rest of the states lies in shells that aren't named, such as most elements' outer s, or in no orbital, as between the atoms. Most metals' empty p shells aren't projected on, so their neighbours' counts and shares take in part of that weight.", "The remaining notes are on the crystal's structure and ground state.", "r²SCAN can give a metal moments that are too large, or that the real one lacks, and can choose the wrong order."], "caution": "The crystal's structure or ground state is in some doubt; see the notes after the results.", "structure": {"cell": {"a": 4.237, "b": 2.577, "c": 6.173, "beta": 94.77}, "sites": [["Ni", "1a", 0, 0, 0], ["Ni", "1e", 0.5, 0.5, 0], ["Ni", "2m", 0.3177, 0, 0.6712], ["Zn", "2n", 0.1845, 0.5, 0.3305]], "relaxed_in": "r²SCAN", "starting_structure": "a calculated one from the Alexandria database"}, "values": {"filled_shells": {"Ni 3d": {"electrons_per_atom": 8.9, "centre_eV": -1.84, "lower_mark_eV": -3.6, "upper_mark_eV": -0.6}, "Zn 3d": {"electrons_per_atom": 10.0, "centre_eV": -7.42, "lower_mark_eV": -7.9, "upper_mark_eV": -6.7}}, "states_at_the_fermi_level_per_eV_per_atom": 0.74, "mean_states_per_eV_per_atom_in_ranges_from_the_fermi_level": {"−1.5 to 0 eV": 1.83, "−0.3 to 0 eV": 0.71, "0 to 0.3 eV": 0.67, "0 to 1.5 eV": 0.43}, "shares_at_the_fermi_level_percent": {"Ni 3d": 86, "Zn 3d": 1, "the rest": 14}, "states_at_the_fermi_level_per_eV_per_atom_of_its_element": {"Ni 3d": 0.95, "Zn 3d": 0.012}}, "ground_state": {"method": "r²SCAN", "program": "our DFT code", "energy_above_hull_meV_per_atom": 31, "magnetic_order": "ferromagnetic", "kind_of_order_is_decided_in_this_method": false}, "notes_on_the_results": {"notes": ["Within 1.5 eV of the Fermi level the density of states, per eV and atom and averaged over about 0.1 eV, is highest (2.85) at −1.10 eV. It stays above half of that from −2.73 to −0.53 eV, which reaches beyond those 1.5 eV. Within 1.5 eV of the Fermi level it is lowest (0.31) at the upper end of that range.", "The remaining notes are on the crystal's structure and ground state.", "The magnetic order is undecided, since the lowest states are too close to rank with confidence."]}, "run_times": {"this_property": ["Our DFT code, r²SCAN single point with density of states (6 atoms, 756 k-points, 4,400-point k-mesh for the density of states, spin-polarised): 29 s on 16 vCPUs (AMD EPYC)."]}}